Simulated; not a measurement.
{"formula": "Ni3Pd2Cu", "space_group": "C2/m", "property": "magnetic ground state among collinear orders", "method": {"name": "r²SCAN", "program": "dft", "known_error": "On metals of V to Ni other than oxides and halides in our tests, it told rightly whether a magnet has a net moment or is an antiferromagnet in 82 of 96, made strong magnets' net moments 14% too large on average, and gave moments to 13 of 22 that have no magnetic order. Its competing phases and elements may have used any of our builds. Put on one zero, their energies agreed within 0.13 meV per atom in nine of ten, but about one magnetic run in fifty ended in another state."}, "notes": ["The moments are spins alone, and a site's is that within a sphere whose radius is about 0.4 of its atom's shortest bond.", "A label such as Ni1 counts that element's sites, in the structure's order.", "Moments that are too large can reverse the polarisation's sign, as they do in iron.", "In our tests r²SCAN made most magnetic metals' net moments too large, a few by over half. A weak moment can be several times too large, and even a large one may not be real."], "caution": "Some of these results are doubtful; see the notes after them.", "values": {"magnetic_order": "ferromagnetic", "kind_of_order_is_decided_in_this_method": true, "net_moment_μB_per_formula_unit": 2.71, "magnetisation_T": 0.43, "site_moments_μB": {"Ni1": 0.87, "Ni2": 0.87, "Ni3": 0.86, "Pd1": 0.15, "Pd2": 0.14, "Cu": 0.05}, "spin_polarisation_at_fermi_level_percent": -67, "list_of_orders": [{"order": "parallel spins", "energy_meV_per_magnetic_atom": 0}, {"order": "spins opposed in none of the Ni2–Ni2 pairs at 2.40 Å, none of the Ni2–Ni3 pairs at 2.41 Å, none of the Ni3–Ni3 pairs at 2.42 Å, none of the Ni1–Ni3 pairs at 3.69 Å and all of the Ni1–Ni1 pairs at 5.97 Å", "energy_meV_per_magnetic_atom": 4.0}, {"order": "spins opposed in none of the Ni2–Ni2 pairs at 2.40 Å, none of the Ni2–Ni3 pairs at 2.41 Å, none of the Ni3–Ni3 pairs at 2.42 Å, half of the Ni1–Ni3 pairs at 3.69 Å and all of the Ni1–Ni1 pairs at 5.97 Å (0.9 μB on only 5/6 of the Ni)", "energy_meV_per_magnetic_atom": 30}, {"order": "spins opposed in all of the Ni2–Ni2 pairs at 2.40 Å, none of the Ni2–Ni3 pairs at 2.41 Å, none of the Ni3–Ni3 pairs at 2.42 Å, all of the Ni1–Ni3 pairs at 3.69 Å and all of the Ni1–Ni1 pairs at 5.97 Å (0.2 to 0.9 μB on Ni)", "energy_meV_per_magnetic_atom": 56}]}, "structure": {"cell": {"a": 11.078, "b": 3.673, "c": 8.134, "beta": 117.04}, "sites": [["Ni", "4i", 0.0475, 0, 0.3917], ["Ni", "4i", 0.2857, 0, 0.6072], ["Ni", "4i", 0.3805, 0, 0.3926], ["Pd", "4i", 0.2076, 0, 0.8582], ["Pd", "4i", 0.4685, 0, 0.1411], ["Cu", "4i", 0.1293, 0, 0.139]], "relaxed_in": "r²SCAN", "starting_structure": "a calculated one from the Alexandria database"}, "ground_state": {"method": "r²SCAN", "program": "dft", "energy_above_hull_meV_per_atom": 56}, "notes_on_the_results": {"notes": ["By their coarse meshes of k-points, the list's energies can be several meV off.", "The polarisation is averaged over about 0.1 eV, and is negative since it favours the minority spin.", "This is the lowest state found from 35 collinear starts. The list's distances and energies, per Ni, are from rougher runs with fewer k-points, on the structure relaxed from parallel spins. With the full k-points, and relaxed only where that promised a gain, the best other state lies 4.6 meV per Ni higher. The list leaves out further states, from +44 up."]}}